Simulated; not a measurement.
{"property": "hyperfine couplings of a paramagnetic defect, as ESR and ENDOR would see them", "host": "α-Al₂O₃", "formula": "Al2O3", "defect": "an interstitial Ni", "symbol": "Ni_i", "charge": -1, "spin_S": "1/2", "method": "Every coupling is calculated by DFT, and not measured, in the plane-wave PAW program VASP 6.6.1 (a patched build), with the tensors as in Szász, Hornos, Marsman and Gali (Phys. Rev. B 88, 075202). Each is under its method's name: the screened hybrid HSE06; DD-PBE0, an unscreened hybrid with a share of 1/ε∞ = 0.322 of exact exchange (with ε∞ from r²SCAN in our DFT code); the meta-GGA r²SCAN; or the GGA PBEsol. With less exact exchange a trapped carrier tends to spread further. The cell has 190 sites, on r²SCAN's lattice from our DFT code, with the Γ point alone, a cutoff of 450 eV and the PAW files Al_GW, Ni_pv and O. The starting structure and the spin came from an earlier search over sites, shapes and spins, in r²SCAN and HSE06 in our DFT code. HSE06 relaxed it at that spin, aiming at forces under 0.05 eV/Å. Each method was then made self-consistent at that one structure and spin, from HSE06's orbitals. The contact term includes VASP's perturbative term for the core's polarisation at Ni and O, which VASP finds with a GGA's potential in every method. It leaves out the frozen core's polarisation at Al. The calculation is scalar-relativistic, with no spin–orbit coupling, and so has no g shift and no orbital term. It has no vibrations either. Nuclear spins, moments and abundances are from EasySpin's table, after Stone (IAEA INDC(NDS)-0658 and 0650).", "lab_check": "For transition-metal guests' own nuclei, the method missed its check against 28 measured couplings: HSE06's median error in a coupling's size was 39%, with 8 within 30%. DD-PBE0's was 39%, r²SCAN's 51% and PBEsol's 48%. Even the 16 d³ and d⁵ ions of V to Fe, which have little orbital moment, were all too small in size in HSE06, by 30 to 57%. The 5 d⁷ and d⁸ ions of Co, Ni and Cu, whose orbital term is left out, were all too large, by 15 to 216%. For nuclei other than transition-metal guests' own, the method passed its check against 73 measured couplings of 45 centres: HSE06's median error in a coupling's size was 7%, with 65 within 30%. DD-PBE0's was 7%, r²SCAN's 10% and PBEsol's 19%. HSE06's median error in 16 measured quadrupole couplings' sizes was 8%, and 58 of 71 centres had the point group of their source's model. Signs weren't checked, and many of the measured values were read from abstracts or from others' tables. Another 8 measured centres have no finished calculation.", "known_error": "In tests in HSE06 on a few centres, the largest coupling of the atom with the most spin changed by up to 7% in a cell twice as large (5 centres, in SiC, AlN, Si₃N₄ and HfO₂), by up to 3% with a higher cutoff and finer grids (9 centres), and by under 1% when relaxed further (10). In the first two of those tests, weaker couplings changed by up to 11% and 6%. All of those were at the Γ point. For five more centres in smaller cells of InGaZnO₄, In₂O₃ and ZnO, three of them at a mean-value point, the higher cutoff and finer grids changed none by over 4%. In narrower gaps the spin reaches further, and the errors are larger: for Se⁺ in Si, in PBEsol, 512 sites on a mesh changed the nearest Si's coupling by about 20%, and a weaker one by over a factor of two. Each PAW file was tested on a few small radicals or free ions, against all-electron X2C in PySCF in the same functional, with the coupling's operator by our own code. Each isotope below has VASP's error in a for the worst test with s-like spin, and for the worst with pure p or d spin, whose a comes from polarisation alone, where there was such a test. Those errors are percentages of the all-electron HSE06 value, and a positive one lies on the side away from zero. With p or d spin, much of r²SCAN's and PBEsol's difference from HSE06 in a is this error in the core's treatment, so b and the atoms' spins compare the functionals more fairly. The field gradients weren't tested in that way. Quadrupole couplings of B, Zn, Ga, Ge and In may be somewhat off. Searching 47 defects again, with three times the random moves, found a state that was over 0.1 eV lower at 5 of their 154 stable charges (3%), all in oxides.", "definitions": "Couplings are for H = S·A·I, with the state's whole spin S, and include the sign of the isotope's magnetic moment. The isotropic part a is the contact term. The axial part b is half of the dipolar principal value of largest size, so an axial tensor has a + 2b along its axis and a − b across it. At g = 2, 28.0 MHz splits a line by 1 mT. Vzz is the electric field gradient's principal value of largest size, and η is |Vxx − Vyy|/|Vzz|. In the methods other than HSE06, b and Vzz are from the principal values whose axes lie nearest to HSE06's. An atom's spin is the net spin, in electrons, of all the space that is nearer to it than to any other atom, so a vacancy's is shared among its neighbours. The parts by angular momentum are those within its PAW sphere, which misses much of a diffuse orbital and can take in some of a neighbour's. Places are in Å from the defect's middle. They and the axes are in the Cartesian frame of the primitive cell below. A small v is a vacancy.", "notes": ["In the search this charge was never the lowest, at any Fermi level in the gap, so it would be seen only out of equilibrium, as after light or irradiation.", "The quadrupole coupling of Al may be somewhat too small, through its PAW file."], "structure_in_HSE06": {"in_words": "One Ni lies between the sites, with 4 O at 1.97 to 2.32 Å and 4 Al at 2.18 to 2.28 Å. Of the host's other atoms, these have drawn apart: O–Al from 1.97 to 2.61 Å.", "atoms_as_element_x_y_z_spin": ["Ni 0.00 0.00 0.00 0.22", "O 0.52 0.96 1.65 0.13", "O -1.20 0.76 -1.37 0.07", "Al -0.21 2.13 0.41 0.03", "Al -0.24 -0.78 -2.06 0.05", "Al -0.24 -0.73 2.08 0.02", "O 1.58 -0.94 -1.24 0.09", "Al 2.14 0.67 -0.38 0.12", "O -1.93 -0.63 1.12 0.00", "O 0.51 -2.27 1.10 0.03"]}, "spin_on_all_atoms_by_element": {"HSE06": {"Al": 0.29, "Ni": 0.22, "O": 0.5}, "DD-PBE0": {"Al": 0.29, "Ni": 0.22, "O": 0.49}, "r²SCAN": {"Al": 0.29, "Ni": 0.2, "O": 0.51}, "PBEsol": {"Al": 0.28, "Ni": 0.2, "O": 0.52}}, "isotopes": {"⁶¹Ni": {"I": "3/2", "γ/2π_MHz/T": -3.811, "Q_barn": 0.162, "natural_abundance_percent": 1.1399, "tests_on_radicals": {"with pure d spin": {"all_electron_a_in_HSE06_MHz": 123, "VASP's_error_percent": {"HSE06": -24, "r²SCAN": -6, "PBEsol": -15}}, "VASP's_error_in_b_in_HSE06_percent": 5}}, "²⁷Al": {"I": "5/2", "γ/2π_MHz/T": 11.103, "Q_barn": 0.1466, "natural_abundance_percent": 100.0, "tests_on_radicals": {"with s-like spin": {"all_electron_a_in_HSE06_MHz": 640, "VASP's_error_percent": {"HSE06": -1, "r²SCAN": -5, "PBEsol": 0}}, "with pure p spin": {"all_electron_a_in_HSE06_MHz": -118, "VASP's_error_percent": {"HSE06": 4, "r²SCAN": 11, "PBEsol": -4}}, "VASP's_error_in_b_in_HSE06_percent": 0}}, "¹⁷O": {"I": "5/2", "γ/2π_MHz/T": -5.774, "Q_barn": -0.0256, "natural_abundance_percent": 0.038, "tests_on_radicals": {"with s-like spin": {"all_electron_a_in_HSE06_MHz": -275, "VASP's_error_percent": {"HSE06": 3, "r²SCAN": 15, "PBEsol": 6}}, "with pure p spin": {"all_electron_a_in_HSE06_MHz": -58.8, "VASP's_error_percent": {"HSE06": 5, "r²SCAN": 69, "PBEsol": 19}}, "VASP's_error_in_b_in_HSE06_percent": 2}}}, "about_the_shells": "No symmetry was imposed on the runs. The approximate point group has those of the crystal's operations that keep the nearby atoms within 0.07 Å (0.2 Å in a flexible network, if its bonds match), and the main spins and their couplings within 15%, in HSE06 or on a mesh if one was run. Spins and tensors are averaged over it, since the supercell and its k-point often have less symmetry than the defect. Where they split like nuclei by more than that, the group found is too low. A shell is the nuclei of one element that lie about as far from the defect's middle and whose principal values match within about 5% of the largest, by symmetry or by chance. Its values are their mean, and its place, neighbours and axis are those of one of them. Only the defect's own atoms, those with the most spin and the most strongly coupled are given, and none that lies nearly as close to the defect's image in the next cell. The values are for one frozen structure, whose spin can be gathered on fewer atoms than ESR finds. A real centre that hops or tunnels between like distortions shows their average, and one on another of the host's sites may differ.", "approximate_point_group": "C1", "shells": [{"nucleus": "⁶¹Ni", "count": 1, "role": "the defect's own and the one with the most spin in HSE06", "place_Å": "0.00 0.00 0.00", "neighbours": "3 O at 1.97 to 2.22 Å and 4 Al at 2.18 to 2.28 Å", "spin_on_each_atom": {"HSE06": 0.216, "DD-PBE0": 0.216, "r²SCAN": 0.2, "PBEsol": 0.2}, "spin_in_its_sphere_in_HSE06": {"s": 0.097, "p": 0.015, "d": 0.029}, "isotropic_a_MHz": {"HSE06": -784, "DD-PBE0": -800, "r²SCAN": -833, "PBEsol": -659}, "core's_part_of_a_in_HSE06_MHz": -3.87, "axial_b_MHz": {"HSE06": -16.2, "DD-PBE0": -17.9, "r²SCAN": -16.3, "PBEsol": -9.17}, "principal_values_in_HSE06_MHz": [-817, -775, -762], "axis_of_b_in_HSE06": "0.70 0.58 -0.41", "quadrupole_coupling_eQVzz/h_MHz": {"HSE06": 25.2, "DD-PBE0": 26.0, "r²SCAN": 24.7, "PBEsol": 21.4}, "η_in_HSE06": 0.52}, {"nucleus": "²⁷Al", "count": 1, "place_Å": "2.14 0.67 -0.38", "from_the_nearest_atom_with_the_most_spin_Å": 2.28, "neighbours": "5 O at 1.83 to 2.07 Å and 1 Ni at 2.28 Å", "spin_on_each_atom": {"HSE06": 0.12, "DD-PBE0": 0.133, "r²SCAN": 0.11, "PBEsol": 0.077}, "spin_in_its_sphere_in_HSE06": {"s": 0.047, "p": 0.029, "d": 0.007}, "isotropic_a_MHz": {"HSE06": 456, "DD-PBE0": 498, "r²SCAN": 379, "PBEsol": 307}, "axial_b_MHz": {"HSE06": 12.9, "DD-PBE0": 14.6, "r²SCAN": 12.2, "PBEsol": 7.45}, "principal_values_in_HSE06_MHz": [482, 443, 443], "axis_of_b_in_HSE06": "0.83 0.25 -0.51", "quadrupole_coupling_eQVzz/h_MHz": {"HSE06": -11.4, "DD-PBE0": -11.8, "r²SCAN": -11.4, "PBEsol": -10.1}, "η_in_HSE06": 0.66}, {"nucleus": "¹⁷O", "count": 1, "place_Å": "1.58 -0.94 -1.24", "from_the_nearest_atom_with_the_most_spin_Å": 2.22, "neighbours": "4 Al at 1.81 to 2.01 Å and 1 Ni at 2.22 Å", "spin_on_each_atom": {"HSE06": 0.088, "DD-PBE0": 0.092, "r²SCAN": 0.087, "PBEsol": 0.071}, "spin_in_its_sphere_in_HSE06": {"s": 0.021, "p": 0.052}, "isotropic_a_MHz": {"HSE06": -206, "DD-PBE0": -215, "r²SCAN": -194, "PBEsol": -165}, "core's_part_of_a_in_HSE06_MHz": 5.62, "axial_b_MHz": {"HSE06": -10.8, "DD-PBE0": -11.3, "r²SCAN": -10.5, "PBEsol": -8.58}, "principal_values_in_HSE06_MHz": [-228, -196, -195], "axis_of_b_in_HSE06": "0.68 -0.50 -0.53", "quadrupole_coupling_eQVzz/h_MHz": {"HSE06": 1.29, "DD-PBE0": 1.27, "r²SCAN": 1.24, "PBEsol": 1.31}, "η_in_HSE06": 0.88}, {"nucleus": "¹⁷O", "count": 1, "place_Å": "0.52 0.96 1.65", "from_the_nearest_atom_with_the_most_spin_Å": 1.97, "neighbours": "3 Al at 1.82 to 1.90 Å and 1 Ni at 1.97 Å", "spin_on_each_atom": {"HSE06": 0.134, "DD-PBE0": 0.14, "r²SCAN": 0.133, "PBEsol": 0.111}, "spin_in_its_sphere_in_HSE06": {"s": 0.019, "p": 0.096}, "isotropic_a_MHz": {"HSE06": -180, "DD-PBE0": -189, "r²SCAN": -173, "PBEsol": -144}, "core's_part_of_a_in_HSE06_MHz": 14.7, "axial_b_MHz": {"HSE06": -20.6, "DD-PBE0": -21.5, "r²SCAN": -20.2, "PBEsol": -16.7}, "principal_values_in_HSE06_MHz": [-221, -160, -159], "axis_of_b_in_HSE06": "-0.08 0.50 0.86", "quadrupole_coupling_eQVzz/h_MHz": {"HSE06": 2.58, "DD-PBE0": 2.66, "r²SCAN": 2.42, "PBEsol": 2.35}, "η_in_HSE06": 0.21}, {"nucleus": "²⁷Al", "count": 1, "place_Å": "-0.24 -0.78 -2.06", "from_the_nearest_atom_with_the_most_spin_Å": 2.22, "neighbours": "6 O at 1.91 to 2.01 Å and 1 Ni at 2.22 Å", "spin_on_each_atom": {"HSE06": 0.05, "DD-PBE0": 0.05, "r²SCAN": 0.056, "PBEsol": 0.041}, "spin_in_its_sphere_in_HSE06": {"s": 0.017, "p": 0.013, "d": 0.006}, "isotropic_a_MHz": {"HSE06": 161, "DD-PBE0": 157, "r²SCAN": 174, "PBEsol": 147}, "axial_b_MHz": {"HSE06": 6.87, "DD-PBE0": 7.08, "r²SCAN": 7.77, "PBEsol": 5.09}, "principal_values_in_HSE06_MHz": [175, 154, 154], "axis_of_b_in_HSE06": "0.21 0.30 0.93", "quadrupole_coupling_eQVzz/h_MHz": {"HSE06": -6.58, "DD-PBE0": -6.51, "r²SCAN": -7.15, "PBEsol": -6.51}, "η_in_HSE06": 0.22}, {"nucleus": "¹⁷O", "count": 1, "place_Å": "-1.20 0.76 -1.37", "from_the_nearest_atom_with_the_most_spin_Å": 1.98, "neighbours": "3 Al at 1.81 to 1.94 Å and 1 Ni at 1.98 Å", "spin_on_each_atom": {"HSE06": 0.069, "DD-PBE0": 0.069, "r²SCAN": 0.072, "PBEsol": 0.063}, "spin_in_its_sphere_in_HSE06": {"s": 0.012, "p": 0.048}, "isotropic_a_MHz": {"HSE06": -112, "DD-PBE0": -111, "r²SCAN": -117, "PBEsol": -105}, "core's_part_of_a_in_HSE06_MHz": 6.85, "axial_b_MHz": {"HSE06": -10.5, "DD-PBE0": -10.7, "r²SCAN": -10.8, "PBEsol": -9.2}, "principal_values_in_HSE06_MHz": [-133, -101, -101], "axis_of_b_in_HSE06": "0.71 -0.40 0.58", "quadrupole_coupling_eQVzz/h_MHz": {"HSE06": 2.08, "DD-PBE0": 2.05, "r²SCAN": 2.06, "PBEsol": 2.12}, "η_in_HSE06": 0.41}, {"nucleus": "²⁷Al", "count": 1, "place_Å": "-0.21 2.13 0.41", "from_the_nearest_atom_with_the_most_spin_Å": 2.18, "neighbours": "5 O at 1.79 to 2.15 Å and 1 Ni at 2.18 Å", "spin_on_each_atom": {"HSE06": 0.026, "DD-PBE0": 0.028, "r²SCAN": 0.027, "PBEsol": 0.02}, "spin_in_its_sphere_in_HSE06": {"s": 0.012, "p": 0.005, "d": 0.001}, "isotropic_a_MHz": {"HSE06": 117, "DD-PBE0": 119, "r²SCAN": 108, "PBEsol": 98.6}, "axial_b_MHz": {"HSE06": 2.83, "DD-PBE0": 3.16, "r²SCAN": 3.03, "PBEsol": 1.82}, "principal_values_in_HSE06_MHz": [122, 114, 114], "axis_of_b_in_HSE06": "-0.19 0.85 0.49", "quadrupole_coupling_eQVzz/h_MHz": {"HSE06": -10.2, "DD-PBE0": -10.2, "r²SCAN": -10.5, "PBEsol": -9.96}, "η_in_HSE06": 0.39}, {"nucleus": "¹⁷O", "count": 1, "place_Å": "1.26 2.12 -1.16", "from_the_nearest_atom_with_the_most_spin_Å": 2.72, "neighbours": "4 Al at 1.79 to 2.15 Å", "spin_on_each_atom": {"HSE06": 0.031, "DD-PBE0": 0.034, "r²SCAN": 0.028, "PBEsol": 0.023}, "spin_in_its_sphere_in_HSE06": {"s": 0.008, "p": 0.015}, "isotropic_a_MHz": {"HSE06": -81.7, "DD-PBE0": -87.5, "r²SCAN": -67.8, "PBEsol": -62.8}, "core's_part_of_a_in_HSE06_MHz": 1.09, "axial_b_MHz": {"HSE06": -3.56, "DD-PBE0": -3.96, "r²SCAN": -3.25, "PBEsol": -2.38}, "principal_values_in_HSE06_MHz": [-88.8, -78.3, -78.0], "axis_of_b_in_HSE06": "0.20 0.78 -0.60", "quadrupole_coupling_eQVzz/h_MHz": {"HSE06": 1.59, "DD-PBE0": 1.56, "r²SCAN": 1.52, "PBEsol": 1.56}, "η_in_HSE06": 0.22}], "agreement_between_methods": {"about": "Each is against HSE06. The overlap is 1 − Σ|s − s′|/Σ(|s| + |s′|) over all atoms, and is 1 where their spins are the same. The counts and the mean are over the shells above that have a principal value of 5 MHz or more in HSE06, and the mean is of the changes' sizes, in the principal value whose axis lies nearest to that of HSE06's largest.", "DD-PBE0": {"overlap_of_the_atoms'_spins": 0.97, "shells_with_the_same_sign_of_a": "8 of 8", "same_strongest_shell": true, "mean_change_in_the_largest_principal_value_percent": 4}, "r²SCAN": {"overlap_of_the_atoms'_spins": 0.96, "shells_with_the_same_sign_of_a": "8 of 8", "same_strongest_shell": true, "mean_change_in_the_largest_principal_value_percent": 8}, "PBEsol": {"overlap_of_the_atoms'_spins": 0.86, "shells_with_the_same_sign_of_a": "8 of 8", "same_strongest_shell": true, "mean_change_in_the_largest_principal_value_percent": 19}}, "host_crystal": {"space_group": "R-3c", "primitive_cell_Å": ["-4.7596 0.0000 0.0000", "2.3798 -4.1219 0.0000", "-2.3798 1.3740 4.3321"], "supercell_matrix": [[-2, -3, -1], [0, 2, -1], [3, 0, -1]], "nearest_image_Å": 12.7}, "run_times": ["a rough start in PBEsol or PBEsol+U, an HSE06 relaxation, and the couplings in HSE06 and then in the three other methods, in VASP (191 atoms): 10,696 s on 16 vCPUs (Intel Xeon)."]}